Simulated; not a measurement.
{"formula": "Ga7AlAs8", "space_group": "F-43m", "property": "a dopant's or impurity's charge states, levels and formation energy", "of": {"defect": "Sb on Ga's site", "site": ["Ga", "4a", 0, 0, 0]}, "series": ["Guests on Ga's site in Ga7AlAs8 (F-43m)", "Sb on Ga's site in different crystals"], "results": {"r²SCAN": {"method": {"name": "r²SCAN supercell at one k-point, searched from several starting structures in PBEsol, corrected for its size, and set against HSE06's band edges, with the energies of the states that are stable or nearly so from a larger supercell of 128 atoms at four k-points", "program": "VASP 6.6.1 for the supercells and the alignment of the band edges, and our DFT code for the host's permittivities, gap in HSE06 and competing phases, with our own scripts for the search, the relaxations and the size correction", "known_error": "As it's run here, against 16 measured levels of s and p elements on a site (12 in Si or Ge), this method was 0.09 eV off on average, or 7% of the gap (34% at worst), where guessing mid-gap is 31% off. That passed our mark. It gave no value for 2 more. The tests of the method as it's run here weren't blind: the calculation, and our rules for which values count, were refined after results on those cases had been seen, though nothing was fitted to them. Formation energies were checked only for 8 interstitial 3d metals in Si, and were 0.43 eV (16%) from measured ones on average, and mostly too low.", "formation_energies": "They are VASP's, all lowered by 0.01 eV, which is our DFT code's difference from it on single points at a charge of +1, each with its own elements. That is because VASP's PAW files here are lighter."}, "values": {"host_band_gap_in_HSE06_eV": 1.48, "stable_charges": [2, 1, 0], "further_charges_may_be_stable": true, "transition_levels": [{"charges": "+2/+1", "above_valence_band_eV": 0.71, "below_conduction_band_eV": 0.78}, {"charges": "+1/0", "above_valence_band_eV": 1.16, "below_conduction_band_eV": 0.32}], "formation_energy_with_fermi_level_at_valence_band_top_eV": {"+2": 0.15, "+1": 0.86, "0": 2.02}, "formation_energy_with_fermi_level_in_mid_gap_eV": 1.6, "growth_for_these_energies": {"favours_the_defect": "most", "chemical_potentials_from_elements_at_0_K_eV": {"Sb": 0.0, "Ga": -0.9}, "in_equilibrium_with": ["elemental As", "elemental Sb", "solid GaAs from the Materials Project"]}, "unpaired_electrons": {"+2": 0, "+1": 1, "0": 0}, "capture_of_a_carrier": {"check_of_the_relaxation_energy": {"method": "r²SCAN in VASP, on its own structures, corrected for each cell's size", "in_the_first_supercell_at_one_k_point_eV": 0.2, "in_128_atoms_with_four_k_points_eV": 0.16}, "charge_before": 2, "captures": "electron", "zero_phonon_line_eV": 0.77, "relaxation_energy_eV": 0.2, "mean_phonon_energy_meV": 21, "huang_rhys_factor": 9.3, "classical_barrier_to_nonradiative_capture_eV": 0.42, "emission_peak_if_radiative_eV": 0.58, "emission_width_at_300_K_eV": 0.24}}, "bader_charges": {"method": "Bader's partition of r²SCAN's density in our DFT code, on VASP's structures and spins, in units of e. They are usually much smaller than formal charges.", "by_the_cell's_charge": {"+2": {"guest": 0.58, "atom_that_it_replaces": 0.77, "nearest_neighbours": [{"element": "As", "count": 4, "mean_charge": -0.59, "in_the_perfect_crystal": -0.77}]}, "+1": {"guest": 0.58, "atom_that_it_replaces": 0.77, "nearest_neighbours": [{"element": "As", "count": 4, "mean_charge": -0.66, "in_the_perfect_crystal": -0.77}]}, "0": {"guest": 0.58, "atom_that_it_replaces": 0.77, "nearest_neighbours": [{"element": "As", "count": 4, "mean_charge": -0.72, "in_the_perfect_crystal": -0.77}]}}}, "second_code": {"method": "Our DFT code repeated the stable states in r²SCAN as single points on VASP's structures and spins, with its own PAW files and its own energies of the elements. It then searched each for a lower electronic state, with the spin free and the atoms held. The structures, the band edges, any change in a larger supercell and any hydrogen-like estimate are taken from the first calculation, so those aren't checked.", "levels_above_valence_band": {"(+2/+1)": {"VASP_eV": 0.71, "dft_eV": 0.72, "difference_as_percent_of_the_gap": 0.9}, "(+1/0)": {"VASP_eV": 1.16, "dft_eV": 1.17, "difference_as_percent_of_the_gap": 0.4}}, "formation_energy_from_the_elements_in_mid_gap": {"VASP_eV": 2.52, "dft_eV": 2.51, "difference_as_percent": -0.3}, "search_by_charge": {"+2": "It found no state more than 0.05 eV lower.", "+1": "It found no state more than 0.05 eV lower.", "0": "It found no state more than 0.05 eV lower."}}, "g0w0": {"method": "Our DFT code ran G₀W₀ from r²SCAN, without spin–orbit coupling, on the host's own cell, with a k-mesh of 2×2×2, and on the defect's closed shells, with the supercell's 64 sites and one k-point. A closed shell's quasiparticle gives the level with the atoms held, and our own code corrects that for the cell's size, taking its charge as a point. VASP's energy of the relaxation that follows is added where an electron leaves, and subtracted where one arrives. A level that takes several electrons at once is the mean of its steps. These levels weren't converged in the cell's size or checked against measurements, and a d or f level can depend strongly on the functional from which G₀W₀ starts.", "host's_gap_eV": 1.55, "levels": {"(+2/+1)": {"r²SCAN's_level_as_percent_of_HSE06's_gap": 48, "G₀W₀'s_level_above_its_valence_band_eV": 0.83, "as_percent_of_its_gap": 54, "steps": [{"from_charge": 2, "to_charge": 1, "G₀W₀'s_level_with_the_atoms_held_eV": 0.96, "r²SCAN's_relaxation_energy_eV": 0.2, "change_in_a_larger_supercell_eV": 0.06}]}, "(+1/0)": {"r²SCAN's_level_as_percent_of_HSE06's_gap": 78, "G₀W₀'s_level_above_its_valence_band_eV": 1.21, "as_percent_of_its_gap": 78, "steps": [{"from_charge": 0, "to_charge": 1, "G₀W₀'s_level_with_the_atoms_held_eV": 0.68, "r²SCAN's_relaxation_energy_eV": 0.32, "change_in_a_larger_supercell_eV": 0.21}]}}}}, "HSE06": {"method": {"name": "HSE06 supercell at one k-point, with the atoms relaxed from where r²SCAN left them after a search in PBEsol, and corrected for its size, with r²SCAN's changes of energy in a larger supercell of 128 atoms at four k-points", "program": "Our DFT code, after the semilocal runs in VASP 6.6.1, with our own scripts for the search, the relaxations and the size correction", "known_error": "As it's run here, against 18 measured levels of s and p elements on a site (13 in Si or Ge), this method was 0.08 eV off on average, or 9% of the gap (36% at worst), and mostly too high, where guessing mid-gap is 32% off. That passed our mark. The tests of the method as it's run here weren't blind: the calculation, and our rules for which values count, were refined after results on those cases had been seen, though nothing was fitted to them."}, "values": {"host_band_gap_eV": 1.48, "stable_charges": [2, 1, 0], "further_charges_may_be_stable": true, "transition_levels": [{"charges": "+2/+1", "above_valence_band_eV": 0.85, "below_conduction_band_eV": 0.64}, {"charges": "+1/0", "above_valence_band_eV": 1.21, "below_conduction_band_eV": 0.27}]}}, "DD-RSH-CAM": {"method": {"name": "DD-RSH-CAM supercell at one k-point, with the atoms relaxed from where r²SCAN left them after a search in PBEsol, and corrected for its size, with r²SCAN's changes of energy in a larger supercell of 128 atoms at four k-points", "program": "Our DFT code, after the semilocal runs in VASP 6.6.1, with our own scripts for the search, the relaxations and the size correction", "known_error": "As it's run here, against 16 measured levels of s and p elements on a site (13 in Si or Ge), this method was 0.10 eV off on average, or 10% of the gap (42% at worst), and mostly too high, where guessing mid-gap is 31% off. That passed our mark. It gave no value for 2 more. The tests of the method as it's run here weren't blind: the calculation, and our rules for which values count, were refined after results on those cases had been seen, though nothing was fitted to them."}, "values": {"host_band_gap_eV": 1.71, "stable_charges": [2, 1, 0], "further_charges_may_be_stable": true, "transition_levels": [{"charges": "+2/+1", "above_valence_band_eV": 0.89, "below_conduction_band_eV": 0.82}, {"charges": "+1/0", "above_valence_band_eV": 1.22, "below_conduction_band_eV": 0.49}], "capture_of_a_carrier": {"check_of_the_relaxation_energy": {"method": "r²SCAN in VASP, on its own structures, corrected for each cell's size", "in_the_first_supercell_at_one_k_point_eV": 0.17, "in_128_atoms_with_four_k_points_eV": 0.19}, "charge_before": 1, "captures": "hole", "zero_phonon_line_eV": 0.89, "relaxation_energy_eV": 0.22, "mean_phonon_energy_meV": 22, "huang_rhys_factor": 10.0, "classical_barrier_to_nonradiative_capture_eV": 0.49, "emission_peak_if_radiative_eV": 0.67, "emission_width_at_300_K_eV": 0.26}}}}, "formation_energy_from_the_elements_in_mid_gap": {"about": "The guest comes from its element at 0 K, and any atom that it replaces returns to its own, so no compound limits their chemical potentials. The Fermi level is in the middle of HSE06's gap, and each method has its own lowest charge there. The elements have r²SCAN's structures and magnetic orders in each method, but for weak moments and moves worth under 0.05 eV, and any change that r²SCAN found in a larger supercell is added in each. Unless it's noted otherwise, the r²SCAN and rev-vdW-DF2 values are VASP's, shifted by our DFT code's difference from it on single points in r²SCAN. The HSE06 value comes from the same code and supercells as its levels, with no dispersion forces. The rev-vdW-DF2 value comes from single points in VASP on r²SCAN's structures and spins, at each charge within 0.5 eV of the lowest in r²SCAN. HSE06's and rev-vdW-DF2's formation energies haven't been checked against measurements. The charge in mid-gap is +1 in r²SCAN, +2 in HSE06, +1 in rev-vdW-DF2.", "r²SCAN": {"program": "VASP, shifted towards our DFT code", "charge": 1, "energy_eV": 2.51}, "HSE06": {"program": "our DFT code", "charge": 2, "energy_eV": 2.46, "by_charge_with_fermi_level_at_valence_band_top_eV": {"+2": 0.97, "+1": 1.82, "0": 3.03}}, "rev-vdW-DF2": {"program": "VASP, shifted towards our DFT code", "charge": 1, "energy_eV": 2.32}, "agreement": {"on_the_sign": "they agree", "spread_eV": 0.19, "spread_as_percent_of_the_mean_size": 8}}, "explaining_quantities": {"about": "These are for the first supercell, and the charges that came out stable, except those whose energy is only an estimate. Each functional relaxes from the last one's structure, and stops once it's predicted to gain under 8 meV more (16 in r²SCAN, after its first step), so distances may be a few hundredths of an Å off its own minimum, or still the last one's. One k-point can split bonds that should be equal, by as much as 6% for a soft centre in a narrow gap, and so a splitting of that size doesn't show a real distortion. A guest's move off its site may be false too. Orbitals are Kohn–Sham ones at the supercell's one k-point, which misses the band edges, and count from that functional's own valence-band top with no correction for the cell's charge, so they aren't transition levels. The nearest atoms needn't all be bonded.", "host_band_edges_on_r²SCAN's_structure_with_the_mean_potentials_aligned": {"r²SCAN": {"valence_band_top_eV": 0.0, "conduction_band_bottom_eV": 1.06}, "HSE06": {"valence_band_top_eV": -0.17, "conduction_band_bottom_eV": 1.31}}, "host_static_permittivity_in_r²SCAN_principal_values": [13.1, 13.1, 13.1], "r²SCAN": {"moments_and_shares": "within VASP's atomic spheres", "nearest_atoms_of_the_replaced_atom_Å": {"As": [2.45, 2.46, 2.46, 2.46]}, "by_charge": {"+2": {"no_atom_moved_in_this_functional": true, "nearest_atoms_Å": {"As": [2.62, 2.62, 2.62, 2.62]}, "guest_off_its_site_Å": 0.03, "largest_move_of_a_host_atom_Å": 0.2, "the_cell's_moment_μB": 0, "highest_filled_orbital": {"eV": -0.31, "percent_on_the_guest": 0}, "lowest_empty_orbital": {"eV": 0.9, "percent_on_the_guest": 19}}, "+1": {"no_atom_moved_in_this_functional": true, "nearest_atoms_Å": {"As": [2.66, 2.66, 2.66, 2.66]}, "guest_off_its_site_Å": 0.1, "largest_move_of_a_host_atom_Å": 0.24, "the_cell's_moment_μB": 1, "moment_on_the_guest_μB": 0.09, "highest_filled_orbital": {"eV": 0.66, "percent_on_the_guest": 19}, "lowest_empty_orbital": {"eV": 1.06, "percent_on_the_guest": 17}}, "0": {"nearest_atoms_Å": {"As": [2.69, 2.69, 2.69, 2.76]}, "guest_off_its_site_Å": 0.49, "largest_move_of_a_host_atom_Å": 0.36, "the_cell's_moment_μB": 0, "highest_filled_orbital": {"eV": 0.59, "percent_on_the_guest": 19}, "lowest_empty_orbital": {"eV": 1.62, "percent_on_the_guest": 1}}}}, "HSE06": {"moments_and_shares": "Hirshfeld's and Voronoi's, in our DFT code", "nearest_atoms_of_the_replaced_atom_Å": {"As": [2.45, 2.46, 2.46, 2.46]}, "by_charge": {"+2": {"nearest_atoms_Å": {"As": [2.59, 2.6, 2.59, 2.6]}, "guest_off_its_site_Å": 0.02, "largest_move_of_a_host_atom_Å": 0.17, "the_cell's_moment_μB": 0, "highest_filled_orbital": {"eV": -0.33, "percent_on_the_guest": 1}, "lowest_empty_orbital": {"eV": 1.36, "percent_on_the_guest": 13}}, "+1": {"no_atom_moved_in_this_functional": true, "nearest_atoms_Å": {"As": [2.66, 2.66, 2.66, 2.66]}, "guest_off_its_site_Å": 0.1, "largest_move_of_a_host_atom_Å": 0.24, "the_cell's_moment_μB": 1, "moment_on_the_guest_μB": 0.12, "highest_filled_orbital": {"eV": 0.79, "percent_on_the_guest": 14}, "lowest_empty_orbital": {"eV": 1.43, "percent_on_the_guest": 12}}, "0": {"nearest_atoms_Å": {"As": [2.67, 2.67, 2.68, 2.72]}, "guest_off_its_site_Å": 0.47, "largest_move_of_a_host_atom_Å": 0.34, "the_cell's_moment_μB": 0, "highest_filled_orbital": {"eV": 0.7, "percent_on_the_guest": 16}, "lowest_empty_orbital": {"eV": 2.03, "percent_on_the_guest": 1}}}}, "DD-RSH-CAM": {"moments_and_shares": "Hirshfeld's and Voronoi's, in our DFT code", "nearest_atoms_of_the_replaced_atom_Å": {"As": [2.46, 2.46, 2.46, 2.46]}, "by_charge": {"+2": {"nearest_atoms_Å": {"As": [2.59, 2.59, 2.59, 2.59]}, "guest_off_its_site_Å": 0.03, "largest_move_of_a_host_atom_Å": 0.17, "the_cell's_moment_μB": 0, "highest_filled_orbital": {"eV": -0.33, "percent_on_the_guest": 1}, "lowest_empty_orbital": {"eV": 1.45, "percent_on_the_guest": 13}}, "+1": {"nearest_atoms_Å": {"As": [2.63, 2.65, 2.65, 2.66]}, "guest_off_its_site_Å": 0.12, "largest_move_of_a_host_atom_Å": 0.24, "the_cell's_moment_μB": 1, "moment_on_the_guest_μB": 0.13, "highest_filled_orbital": {"eV": 0.79, "percent_on_the_guest": 15}, "lowest_empty_orbital": {"eV": 1.5, "percent_on_the_guest": 13}}, "0": {"nearest_atoms_Å": {"As": [2.67, 2.67, 2.67, 2.71]}, "guest_off_its_site_Å": 0.5, "largest_move_of_a_host_atom_Å": 0.34, "the_cell's_moment_μB": 0, "highest_filled_orbital": {"eV": 0.68, "percent_on_the_guest": 16}, "lowest_empty_orbital": {"eV": 2.12, "percent_on_the_guest": 3}}}}}, "structure": {"host": {"relaxed_in": "r²SCAN", "relaxed_by": "our DFT code", "cell": {"a": 11.34}, "sites": [["Ga", "4a", 0, 0, 0], ["Ga", "24g", 0.0002, 0.25, 0.25], ["Al", "4b", 0.5, 0.5, 0.5], ["As", "16e", 0.3751, 0.3751, 0.3751], ["As", "16e", 0.875, 0.875, 0.875]], "starting_structure": "an ordered model of a disordered alloy, made by putting other elements into a structure from the Materials Project or the Crystallography Open Database and relaxing it with the learned potential PET-OMat"}, "defect_in_r²SCAN": {"supercell_vectors_Å": [[0.0, 11.34, 0.0], [-11.34, 0.0, 0.0], [0.0, 0.0, 11.34]], "the_16_nearest_atoms_from_the_guest_by_charge_Å": {"+2": [["As", 1.51, 1.51, -1.52], ["As", 1.47, -1.54, 1.53], ["As", -1.53, -1.53, -1.47], ["As", -1.54, 1.47, 1.53], ["Ga", 2.87, 2.87, 0.06], ["Ga", 0.03, 2.85, 2.89], ["Ga", 2.85, 0.03, 2.89], ["Ga", -0.07, 2.87, -2.88], ["Ga", 2.87, -0.07, -2.88], ["Ga", -2.89, 0.03, -2.86], ["Ga", -2.9, 2.85, -0.03], ["Ga", 2.85, -2.9, -0.03], ["Ga", 0.03, -2.9, -2.86], ["Ga", -2.9, -0.09, 2.9], ["Ga", -2.9, -2.9, 0.08], ["Ga", -0.09, -2.9, 2.9]], "+1": [["As", 1.53, 1.53, -1.53], ["As", -1.48, -1.48, -1.64], ["As", 1.64, -1.48, 1.48], ["As", -1.48, 1.64, 1.48], ["Ga", 0.04, -2.81, 2.81], ["Ga", -2.81, 0.04, 2.81], ["Ga", -2.81, -2.81, -0.04], ["Ga", 2.95, 0.1, 2.83], ["Ga", 0.1, 2.95, 2.83], ["Ga", 0.1, -2.83, -2.95], ["Ga", 2.95, -2.83, -0.1], ["Ga", -2.83, 2.95, -0.1], ["Ga", -2.83, 0.1, -2.95], ["Ga", 2.92, 2.92, -0.02], ["Ga", 2.92, 0.02, -2.92], ["Ga", 0.02, 2.92, -2.92]], "0": [["As", -1.27, 1.99, 1.28], ["As", -1.27, -1.28, -2.0], ["As", 2.0, -1.28, 1.27], ["As", 1.6, 1.58, -1.6], ["Ga", -2.57, 0.34, 2.57], ["Ga", 0.35, -2.58, 2.57], ["Ga", -2.57, -2.58, -0.35], ["Ga", -2.62, 3.22, -0.32], ["Ga", 0.32, 3.22, 2.62], ["Ga", 3.22, 0.31, 2.62], ["Ga", -2.61, 0.31, -3.22], ["Ga", 3.22, -2.63, -0.32], ["Ga", 0.32, -2.63, -3.23], ["As", -1.1, -1.11, 3.92], ["As", -3.92, -1.11, 1.1], ["As", -1.11, -3.93, 1.11]]}}}, "notes": {"on all the methods": ["Charges from +2 to 0 were calculated, in a supercell of 64 atoms whose images lie 11.3 Å apart. There, at one mean-value k-point, away from Γ, VASP relaxed 47 defect structures with PBEsol, and then, with r²SCAN, the best at each charge that the defect held. A relaxation stops, often at its first step in the second functional, once it is predicted to gain under 4 meV more in the first or 8 meV in the second (16 after its first step), and that gain is counted. One that runs out of steps may have up to 50 meV left. The size correction (after Kumagai and Oba) uses a static permittivity of 13.1. Of the structures in PBEsol, 20 began from random distortions on the reported site, at charges of +2, +1 and 0. Where PBEsol left other forms near the best there, the lowest few were relaxed in r²SCAN too. Last, three in PBEsol began from the best structure of a nearby charge. That stage found no clearly lower state that is counted. Since the first supercell's size can decide between close structures, one more of them, at a charge of 0, was relaxed in r²SCAN in a larger one too. No clearly lower state came of that. Each of two sites of Ga had its own search through the charges. The numbers here are for the site Ga1, on which the defect costs least in r²SCAN, to within 0.05 eV, at a charge of 0.", "No run was made at a negative charge, since the search stops where PBEsol shows no level of the defect's own for more electrons, so such a state isn't ruled out.", "The levels on the other site are only for information, and are from r²SCAN's energies in the first supercell, counted from HSE06's valence-band top. On Ga2 it costs 0.01 eV more in mid-gap, and has (+2/+1) at 0.63 eV; (+1/0) at 0.94 eV.", "Only the nearest neighbours are listed, so longer bonds may be left out.", "An element's sites are numbered in the order in which the structure lists them.", "Every value leaves out spin–orbit coupling, which in r²SCAN narrows the host's gap by 0.10 eV (10%).", "The host was relaxed with its symmetry kept. On a coarser k-mesh that both codes took, VASP's gap with the supercell's PAW files differs from our DFT code's in HSE06 by −0.015 eV (−1.0%), and in DD-RSH-CAM by −0.066 eV (−3.8%). The conduction-band bottom is set by our DFT code's gap, so depths below it from VASP's cells would change by as much against VASP's own.", "DD-RSH-CAM's share of exact exchange comes from the electronic permittivity in r²SCAN, and wasn't made self-consistent. Fitted to the screening in the random-phase approximation on r²SCAN's bands, its inverse range is 1.20 Å⁻¹.", "The search can still miss a lower structure. In 91 settled defects of a random sample, twelve further random starting structures at each charge that they held lowered the least energy at some Fermi level by over 0.1 eV in 11, in r²SCAN's first supercell. The median of those falls was 0.4 eV (17% of the gap), and the largest 1.9 eV. Counting unstable charges too, 27 of 424 states fell by over 0.1 eV. This record's values include no such further random structures.", "To scale any error here, 0.1 eV is 6.7% of this crystal's gap in HSE06. The tests and other runs of ours that the methods' notes cite mostly used earlier builds of the programs."], "on r²SCAN": ["Aligned by the mean electrostatic potential, HSE06's valence-band top lies 0.17 eV below r²SCAN's, and its conduction-band bottom 0.25 eV above r²SCAN's, whose gap is 1.06 eV with the supercell's settings. Unless it is said below, a deep level stays put while those edges move, so its depth changes by that edge's shift.", "With r²SCAN, VASP also relaxed the states that are stable or nearly so in a larger supercell, of 128 atoms whose images lie 16.0 Å apart, and corrected them likewise. That changed their energies by 0.00 eV at +2, +0.06 eV at +1 and +0.28 eV at 0. In that cell they and the perfect crystal were last relaxed with four k-points in place of one, which by itself changed their energies by up to 0.07 eV. The results include those changes, while the structures and the relaxation that follows a capture are the first cell's. Any other charge takes the change of the nearest one that was repeated. Counting from the valence-band top, the first cell alone gave (+2/+1) at 0.65 eV; (+1/0) at 0.95 eV. A still larger cell might move (+1/0) by up to as much again, either way.", "At a charge of +2, it has 4 As at 2.62 Å, where Ga had 4 As at 2.46 Å. At a charge of +1, with one unpaired electron and 70% of the atoms' spin on three As and one Sb, it has 4 As at 2.66 Å, where Ga had 4 As at 2.46 Å. At a charge of 0, it has 4 As at 2.69 to 2.76 Å, where Ga had 4 As at 2.46 Å, and lies 0.5 Å off the site.", "These energies put the crystal 2 meV per atom above its competing phases of other formulas, which is within the functional's error, so it is taken as level with them, which narrows the chemical potentials' range or fixes them.", "At a charge of +2 the defect can capture an electron from the conduction-band bottom, which frees 0.77 eV. The atoms then move, by 2.8 amu^½ Å in mass-weighted distance, and give 0.20 eV to phonons, so the emission peaks at 0.58 eV. Of that relaxation, 0.03 eV is the correction for the cell's size, mostly for the ions' polarisation beyond it. The motion and its forces are only those within the cell. By the forces that set off that motion, the phonons' mean energy is 21 meV, and so the Huang–Rhys factor is 9.3. That makes the band 0.15 eV wide at half its height in the cold, and 0.24 eV at 300 K. The two states' parabolas cross 0.42 eV up, which is the classical barrier to capture without light. Any error in HSE06's gap passes into these energies. Stiff modes rule the phonons' mean energy, so the Huang–Rhys factor is a lower bound. In our tests of an earlier version of this method in GaN, emission peaks were 0.15 to 0.9 eV too low, or 4 to 26% of its gap.", "The chemical potentials rest on energies at 0 K in r²SCAN, by our DFT code, of the elements, the host and any competing phases, each relaxed within its symmetry and searched for lower magnetic states in small cells. Those phases were picked from lists of known and predicted crystals by earlier calculations and learned potentials' estimates, so one may have been missed. Unmeasured cells that seem to be only the host with a little of the guest weren't counted."], "on HSE06": ["Our DFT code then relaxed the perfect cell and three of the defect's structures in HSE06, on the same lattice. The perfect cell's atoms hardly moved. The valence-band top and the gap of 1.48 eV are HSE06's by our DFT code for the crystal's own cell, whose atoms were relaxed likewise, but on a k-mesh and with its symmetry kept. That hardly changed the gap.", "At each structure's end our DFT code searched for a lower electronic state, with the net spin free. The atoms were held in that search, so it can miss a state that is lower only once they have moved. For the states that count it found none more than 0.03 eV lower.", "With r²SCAN, VASP also relaxed the states that are stable or nearly so in a larger supercell, of 128 atoms whose images lie 16.0 Å apart, and corrected them likewise. That changed their energies by 0.00 eV at +2, +0.06 eV at +1 and +0.28 eV at 0. In that cell they and the perfect crystal were last relaxed with four k-points in place of one, which by itself changed their energies by up to 0.07 eV. HSE06 wasn't run in that cell, and its energies at those charges are given the same changes. A still larger cell might move a level by up to as much again, either way. Any other charge takes the change of the nearest one that was repeated.", "As the Fermi level rises through the gap, the defect's charge goes from +2 to +1, then 0. (+2/+1) lies 0.85 eV above the valence-band top and 0.64 eV below the conduction-band bottom. (+1/0) lies 1.21 eV above the valence-band top and 0.27 eV below the conduction-band bottom. No negative state was found to be stable in the gap.", "Counting from the valence-band top, the study from r²SCAN's energies, in the same gap, has (+2/+1) at 0.71 eV; (+1/0) at 1.16 eV.", "At a charge of +2, it has 4 As at 2.60 Å, where Ga had 4 As at 2.46 Å. At a charge of +1, with one unpaired electron and 60% of the atoms' spin on three As and one Sb, it has 4 As at 2.66 Å, where Ga had 4 As at 2.46 Å. At a charge of 0, it has 4 As at 2.67 to 2.72 Å, where Ga had 4 As at 2.46 Å, and lies 0.5 Å off the site.", "The defect's own relaxation in HSE06 gained 0.01 eV at +2, 0.00 eV at +1 and 0.01 eV at 0.", "At a charge of +1 the defect can capture a hole from the valence-band top, which frees 0.85 eV. The atoms then move, by 2.7 amu^½ Å in mass-weighted distance, and give 0.20 eV to phonons, so the emission peaks at 0.64 eV. By the forces that set off that motion, the phonons' mean energy is 23 meV, and so the Huang–Rhys factor is 8.9. That makes the band 0.16 eV wide at half its height in the cold, and 0.25 eV at 300 K. The two states' parabolas cross 0.51 eV up, which is the classical barrier to capture without light. Any error in HSE06's gap passes into these energies. Stiff modes rule the phonons' mean energy, so the Huang–Rhys factor is a lower bound. This hybrid's light, as it's calculated here, wasn't checked against measurement."], "on DD-RSH-CAM": ["Our DFT code then relaxed the perfect cell and three of the defect's structures in DD-RSH-CAM, on the same lattice. The perfect cell's atoms moved by up to 0.01 Å, which gained 0.00 eV, and the defect's structures were given the same moves beforehand. The valence-band top and the gap of 1.71 eV are DD-RSH-CAM's by our DFT code for the crystal's own cell, whose atoms were relaxed likewise, but on a k-mesh and with its symmetry kept. That hardly changed the gap. DD-RSH-CAM's share of exact exchange falls from 100% at short range to 9% at long range, which is the inverse of the crystal's electronic permittivity, and is half way between at 0.4 Å.", "At each structure's end our DFT code searched for a lower electronic state, with the net spin free. The atoms were held in that search, so it can miss a state that is lower only once they have moved. For the states that count it found none more than 0.03 eV lower.", "With r²SCAN, VASP also relaxed the states that are stable or nearly so in a larger supercell, of 128 atoms whose images lie 16.0 Å apart, and corrected them likewise. That changed their energies by 0.00 eV at +2, +0.06 eV at +1 and +0.28 eV at 0. In that cell they and the perfect crystal were last relaxed with four k-points in place of one, which by itself changed their energies by up to 0.07 eV. DD-RSH-CAM wasn't run in that cell, and its energies at those charges are given the same changes. A still larger cell might move a level by up to as much again, either way. Any other charge takes the change of the nearest one that was repeated.", "As the Fermi level rises through the gap, the defect's charge goes from +2 to +1, then 0. (+2/+1) lies 0.89 eV above the valence-band top and 0.82 eV below the conduction-band bottom. (+1/0) lies 1.22 eV above the valence-band top and 0.49 eV below the conduction-band bottom. No negative state was found to be stable in the gap.", "Counting from the valence-band top, the study from r²SCAN's energies, in HSE06's gap of 1.5 eV, has (+2/+1) at 0.71 eV; (+1/0) at 1.16 eV. That puts (+2/+1) 0.77 eV and (+1/0) 0.32 eV below HSE06's conduction-band bottom.", "At a charge of +2, it has 4 As at 2.59 Å, where Ga had 4 As at 2.46 Å. At a charge of +1, with one unpaired electron and 61% of the atoms' spin on three As and one Sb, it has 4 As at 2.65 Å, where Ga had 4 As at 2.46 Å. At a charge of 0, it has 4 As at 2.67 to 2.71 Å, where Ga had 4 As at 2.46 Å, and lies 0.5 Å off the site.", "The defect's own relaxation in DD-RSH-CAM gained 0.01 eV at +2, 0.01 eV at +1 and 0.01 eV at 0.", "At a charge of +1 the defect can capture a hole from the valence-band top, which frees 0.89 eV. The atoms then move, by 3.1 amu^½ Å in mass-weighted distance, and give 0.22 eV to phonons, so the emission peaks at 0.67 eV. By the forces that set off that motion, the phonons' mean energy is 22 meV, and so the Huang–Rhys factor is 10.0. That makes the band 0.17 eV wide at half its height in the cold, and 0.26 eV at 300 K. The two states' parabolas cross 0.49 eV up, which is the classical barrier to capture without light. Any error in DD-RSH-CAM's gap passes into these energies. Stiff modes rule the phonons' mean energy, so the Huang–Rhys factor is a lower bound. This hybrid's light, as it's calculated here, wasn't checked against measurement."]}, "run_times": ["HSE06 single point, with a search for lower states, in our DFT code, 2 runs (64 atoms): 180 to 232 s each on 8 vCPUs (AMD EPYC, Intel Xeon).", "HSE06 relaxation, with a search for lower states, in our DFT code, 4 runs (64 atoms): 117 to 1,175 s each on 8 vCPUs (AMD EPYC, Intel Xeon).", "HSE06 band edges of the host in our DFT code, 2 runs (16 atoms): 17 to 40 s each on 16 vCPUs (AMD EPYC, Intel Xeon).", "HSE06 relaxation of the host's own cell in our DFT code (16 atoms): 37 s on 16 vCPUs (Intel Xeon).", "DD-RSH-CAM single point, with a search for lower states, in our DFT code, 2 runs (64 atoms): 148 to 259 s each on 8 vCPUs (AMD EPYC, Intel Xeon).", "DD-RSH-CAM relaxation, with a search for lower states, in our DFT code, 4 runs (64 atoms): 169 to 1,325 s each on 8 vCPUs (AMD EPYC, Intel Xeon).", "DD-RSH-CAM band edges of the host in our DFT code (16 atoms): 20 s on 16 vCPUs (AMD EPYC).", "DD-RSH-CAM relaxation of the host's own cell in our DFT code (16 atoms): 61 s on 8 vCPUs (AMD EPYC).", "DD-RSH-CAM band edges of the host in our DFT code (16 atoms): 48 s on 8 vCPUs (AMD EPYC).", "HSE06 single point of a reference in our DFT code, 2 runs (2 to 4 atoms): 18 to 23 s each on 8 vCPUs (AMD EPYC).", "r²SCAN single point, with a search for lower states, in our DFT code, 4 runs (64 atoms): 52 to 199 s each on 8 vCPUs (AMD EPYC, Intel Xeon).", "r²SCAN single point of a reference in our DFT code, 2 runs (2 to 4 atoms): 4 to 5 s each on 8 vCPUs (AMD EPYC).", "G₀W₀ of the host in our DFT code (16 atoms): 36 s on 16 vCPUs (Intel Xeon).", "G₀W₀ of a doped supercell in our DFT code, 2 runs (64 atoms): 73 to 96 s each on 16 vCPUs (AMD EPYC)."]}